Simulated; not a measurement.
{"formula": "Mg8Ir2Pt", "space_group": "Immm", "property": "relaxed structure and formation energy", "method": {"name": "r²SCAN", "program": "our DFT code", "known_error": "On alloys and other crystals with few anions or none in our tests, it missed measured formation enthalpies by 0.05 eV per atom and volumes by 1.5% on average. Its competing phases and elements may have used any of our builds. Put on one zero, their energies agreed within 0.13 meV per atom in nine of ten, but about one magnetic run in fifty ended in another state."}, "notes": ["A learned potential took the relaxation's first steps, and DFT finished it. No distortion of lower symmetry was looked for, except any that an order of spins or orbitals brings, so the crystal may be unstable against one.", "The values with spin–orbit coupling rest on a further run, with no atom moved. All the others leave it out. In our tests on six compounds, our DFT code and VASP differed by 0.01 eV per atom on average in the coupling's effect on the formation energy.", "The hull is built from a list of measured and predicted phases of these elements, in the same method. Most of those were relaxed by a learned potential and then loosely by DFT, which in a few left the potential's cell as it was.", "In our tests the cohesive energies of 22 transition metals missed by 0.4 eV per atom on average, and a compound carries its elements' errors in proportion.", "The states at the Fermi level are averaged over about 0.1 eV.", "A label such as Mg1 counts that element's sites, in the structure's order.", "The formation energy is relative to hcp Mg, fcc Ir and fcc Pt.", "Our list of phases has no other structure of this formula, so none was compared."], "structure": {"cell": {"a": 4.455, "b": 6.612, "c": 13.135}, "sites": [["Mg", "4g", 0, 0.2902, 0], ["Mg", "4i", 0, 0, 0.1634], ["Mg", "8l", 0, 0.2253, 0.3467], ["Ir", "4j", 0.5, 0, 0.3168], ["Pt", "2b", 0, 0.5, 0.5]], "relaxed_in": "r²SCAN", "before_relaxation": {"source": "a calculated one from the Alexandria database", "space_group": "C2/m", "cell": {"a": 14.822, "b": 4.514, "c": 6.519, "beta": 114.27}, "sites": [["Mg", "4i", 0.1317, 0, 0.4293], ["Mg", "4i", 0.1622, 0, 0.9046], ["Mg", "4i", 0.3269, 0, 0.7847], ["Mg", "4i", 0.4853, 0, 0.2659], ["Ir", "4i", 0.3143, 0, 0.3324], ["Pt", "2a", 0, 0, 0]]}}, "values": {"formation_energy_eV_per_atom": -0.427, "energy_above_hull_meV_per_atom": 29, "cohesive_energy_eV_per_atom": 3.48, "band_gap_eV": 0.0, "states_at_fermi_level_per_eV_per_atom": 0.37, "unenhanced_sommerfeld_coefficient_mJ_per_K2_per_mol_of_atoms": 0.87, "density_g_per_cm3": 6.64, "volume_Å3_per_atom": 17.59, "magnetic_order": "none", "formation_energy_with_spin_orbit_eV_per_atom": -0.408, "band_gap_with_spin_orbit_eV": 0.0, "states_at_fermi_level_with_spin_orbit_per_eV_per_atom": 0.36, "dimensions_of_bonding": 3, "is_polar": false, "nearest_neighbours_Å": {"Mg–Ir": 2.71, "Mg–Pt": 2.71, "Mg–Mg": 2.77}, "neighbours": {"Mg1": "7 Mg (1 at 2.77, 2 at 2.88 and 4 at 3.00 Å), 2 Ir at 2.78 Å and 2 Pt at 2.94 Å", "Mg2": "8 Mg (2 at 2.83 and 6 at 2.88 Å), 4 Ir (2 at 3.00 and 2 at 3.32 Å) and 2 Pt at 3.09 Å", "Mg3": "3 Ir (2 at 2.71 and 1 at 2.81 Å), 1 Pt at 2.71 Å and 6 Mg at 2.83 to 3.00 Å", "Ir": "12 Mg at 2.71 to 3.32 Å [distorted anticuboctahedron]", "Pt": "12 Mg (4 at 2.71, 4 at 2.94 and 4 at 3.09 Å) [cuboctahedron]"}, "lowest_mixture_of_other_formulas": [{"formula": "Mg3Ir", "space_group": "P6_3cm", "share_of_atoms": 0.727, "formation_energy_eV_per_atom": -0.35, "structure_is_from": "the Materials Project"}, {"formula": "Mg2Pt", "space_group": "I4/mcm", "share_of_atoms": 0.273, "formation_energy_eV_per_atom": -0.739, "structure_is_from": "the Materials Project"}], "energy_above_that_mixture_meV_per_atom": 29}, "notes_on_the_results": {"notes": ["The crystal's relaxation began in space group C2/m with 11 atoms in the primitive cell, and ended within 0.03 Å of the higher symmetry of space group Immm.", "No lower state came from starting with parallel or opposed spins."]}, "run_times": {"relaxation_and_ground_state": ["The learned potential PET-MAD, first guess at the structure, which DFT may not use (11 atoms): 15 s on 4 vCPUs (AMD EPYC).", "Our DFT code, r²SCAN single point, 4 runs (11 atoms): from 11 s (48 k-points, spin-polarised) to 15 s (240 k-points, light settings) on 4 vCPUs (AMD EPYC), summing to 54 s.", "Our DFT code, r²SCAN single point, 7 runs (spin-polarised, light settings): from 9 s (11 atoms, 160 k-points) to 30 s (22 atoms, 120 k-points) on 16 vCPUs (AMD EPYC), summing to 2.0 min.", "Our DFT code, r²SCAN relaxation, 3 runs (11 atoms): from 10 s (192 k-points, 3 steps) to 29 s (480 k-points, 7 steps) on 16 vCPUs (AMD EPYC), summing to 56 s.", "Our DFT code, r²SCAN single point with band energies (11 atoms, 243 k-points, bands at 296 k-points): 12 s on 16 vCPUs (AMD EPYC).", "Our DFT code, r²SCAN single point with density of states (11 atoms, 135 k-points, 1,080-point k-mesh for the density of states): 12 s on 16 vCPUs (AMD EPYC).", "Our DFT code, r²SCAN+SOC single point with density of states (11 atoms, 135 k-points, 1,080-point k-mesh for the density of states): 36 s on 16 vCPUs (AMD EPYC).", "Together these used 68 vCPU-minutes."]}}